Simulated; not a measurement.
{"formula": "KNaBeBr4", "space_group": "P2_1/m", "property": "electric field gradients and quadrupole couplings", "method": {"name": "r²SCAN+rVV10", "program": "dft", "known_error": "In our tests on 74 crystals, 83 quadrupole couplings of various elements lay typically 10% from the measured ones, and within 25% four times in five, though small ones can be far off."}, "notes": ["The gradients are for atoms at rest. Vzz is the tensor's principal value of largest size. A coupling is the size of eQVzz/h, for the isotope's tabulated quadrupole moment Q (Stone, IAEA, INDC(NDS)-0833, 2021). A site's number counts its element's sites in the structure's order.", "The remaining notes are on the crystal's structure and ground state.", "The gap of a halide in r²SCAN+rVV10 is typically 25 to 35% too narrow, by our tests."], "structure": {"cell": {"a": 6.712, "b": 7.104, "c": 8.586, "beta": 108.2}, "sites": [["K", "2e", 0.2351, 0.25, 0.4333], ["Na", "2e", 0.2738, 0.25, 0.9474], ["Be", "2e", 0.7139, 0.25, 0.8135], ["Br", "2e", 0.9013, 0.25, 0.6439], ["Br", "2e", 0.9117, 0.25, 0.0673], ["Br", "4f", 0.4958, 0.5052, 0.2346]], "relaxed_in": "r²SCAN+rVV10", "starting_structure": "a calculated one from the Alexandria database"}, "values": {"sites": {"K": {"Vzz_1e21_V_per_m2": -0.76, "asymmetry": 0.33, "isotope": "39K", "quadrupole_coupling_size_MHz": 1.11, "highest_NQR_line_MHz": 0.565}, "Na": {"Vzz_1e21_V_per_m2": 0.39, "asymmetry": 0.58, "isotope": "23Na", "quadrupole_coupling_size_MHz": 0.974, "highest_NQR_line_MHz": 0.514}, "Be": {"Vzz_1e21_V_per_m2": -0.046, "asymmetry": 0.51, "isotope": "9Be", "quadrupole_coupling_size_MHz": 0.059, "highest_NQR_line_MHz": 0.031}, "Br1": {"Vzz_1e21_V_per_m2": 18.6, "asymmetry": 0.0, "Vzz_axis": "towards a neighbouring Be", "isotope": "79Br", "quadrupole_coupling_size_MHz": 139, "highest_NQR_line_MHz": 69.5}, "Br2": {"Vzz_1e21_V_per_m2": 20.4, "asymmetry": 0.2, "Vzz_axis": "towards a neighbouring Be", "isotope": "79Br", "quadrupole_coupling_size_MHz": 152, "highest_NQR_line_MHz": 76.6}, "Br3": {"Vzz_1e21_V_per_m2": 14.9, "asymmetry": 0.03, "Vzz_axis": "towards a neighbouring Be", "isotope": "79Br", "quadrupole_coupling_size_MHz": 111, "highest_NQR_line_MHz": 55.5}}}, "ground_state": {"method": "r²SCAN+rVV10", "program": "dft", "energy_above_hull_meV_per_atom": 3, "magnetic_order": "none"}, "notes_on_the_results": {"notes": ["By Löwdin's projections, Br1's p orbital along the axis of Vzz holds 1.69 electrons, and the two across it 1.91 each on average; Br2's p orbital along the axis of Vzz holds 1.68 electrons, and the two across it 1.91 each on average; Br3's p orbital along the axis of Vzz holds 1.68 electrons, and the two across it 1.90 each on average. These counts move charge from anions to cations, so they compare only between sites with like neighbours, and to about 0.03 electron. In our tests such counts followed large changes of a gradient, but not always those of about 10%."]}, "run_times": {"this_property": ["r²SCAN+rVV10 single point with electric field gradients (14 atoms, 96 k-points): 20 s on 16 vCPUs (Intel Xeon).", "r²SCAN+rVV10 single point (14 atoms, 96 k-points): 19 s on 16 vCPUs (Intel Xeon).", "Together these used 10 vCPU-minutes."]}}